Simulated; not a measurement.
{"formula": "Ca5Ga3", "space_group": "I4/mcm", "property": "relaxed structure and formation energy", "method": {"name": "r²SCAN", "program": "dft", "known_error": "On alloys and other crystals with few anions or none in our tests, it missed measured formation enthalpies by 0.05 eV per atom and volumes by 1.5% on average. Its competing phases and elements may have used one too. Put on one zero, their energies agreed within 0.13 meV per atom in nine of ten, but about one magnetic run in fifty ended in another state."}, "notes": ["A learned potential took the relaxation's first steps, and DFT finished it. No distortion of lower symmetry was looked for, except any that an order of spins or orbitals brings, so the crystal may be unstable against one.", "The hull is built from a list of measured and predicted phases of these elements, in the same method. Most of those were relaxed by a learned potential and then loosely by DFT, which in a few left the potential's cell as it was.", "The states at the Fermi level are averaged over about 0.1 eV.", "A label such as Ca1 counts that element's sites, in the structure's order.", "The formation energy is relative to fcc Ca and α-Ga.", "Our list of phases has no other structure of this formula, so none was compared."], "caution": "Some of these results are doubtful; see the notes after them.", "values": {"formation_energy_eV_per_atom": -0.435, "energy_above_hull_meV_per_atom": 6, "cohesive_energy_eV_per_atom": 2.8, "band_gap_eV": 0.0, "states_at_fermi_level_per_eV_per_atom": 0.54, "unenhanced_sommerfeld_coefficient_mJ_per_K2_per_mol_of_atoms": 1.26, "density_g_per_cm3": 2.92, "volume_Å3_per_atom": 29.14, "magnetic_order": "ferromagnetic", "kind_of_order_is_decided_in_this_method": false, "net_moment_μB_per_formula_unit": 0.18, "dimensions_of_bonding": 3, "is_polar": false, "nearest_neighbours_Å": {"Ga–Ga": 2.44, "Ca–Ga": 3.17}, "neighbours": {"Ca1": "6 Ga (4 at 3.21 and 2 at 3.72 Å) and 8 Ca at 3.61 Å", "Ca2": "5 Ga (2 at 3.17, 1 at 3.19 and 2 at 3.31 Å) and 8 Ca at 3.55 to 4.11 Å", "Ga1": "10 Ca (8 at 3.31 and 2 at 3.72 Å)", "Ga2": "1 Ga at 2.44 Å and 8 Ca (4 at 3.17, 2 at 3.19 and 2 at 3.21 Å)"}, "lowest_mixture_of_other_formulas": [{"formula": "Ca8Ga7", "space_group": "P2_13", "share_of_atoms": 0.503, "formation_energy_eV_per_atom": -0.519, "structure_is_by_analogy": true}, {"formula": "Ca28Ga11", "space_group": "Imm2", "share_of_atoms": 0.496, "formation_energy_eV_per_atom": -0.362, "structure_is_from": "the Materials Project"}], "energy_above_that_mixture_meV_per_atom": 6}, "structure": {"cell": {"a": 7.914, "c": 14.886}, "sites": [["Ca", "4c", 0, 0, 0], ["Ca", "16l", 0.1789, 0.6789, 0.1436], ["Ga", "4a", 0, 0, 0.25], ["Ga", "8h", 0.391, 0.891, 0]], "relaxed_in": "r²SCAN", "before_relaxation": {"source": "a calculated one from the Materials Project", "space_group": "I4/mcm", "cell": {"a": 7.926, "c": 14.885}, "sites": [["Ca", "4c", 0, 0, 0], ["Ca", "16l", 0.1789, 0.6789, 0.1437], ["Ga", "4a", 0, 0, 0.25], ["Ga", "8h", 0.391, 0.891, 0]]}}, "notes_on_the_results": {"notes": ["The relaxed crystal is itself among the listed phases, one from the Materials Project, and the Materials Project or the COD lists a sample in its space group.", "The magnetic order is undecided, since the lowest states are too close to rank with confidence. DFT often gives a metal weak moments that the real one lacks, so this one's may not be real."]}, "run_times": {"relaxation_and_ground_state": ["r²SCAN single point, 6 runs (16 atoms): from 13 s (75 k-points, light settings) to 46 s (75 k-points, spin-polarised, light settings) on 4 vCPUs (AMD EPYC), summing to 2.9 min.", "r²SCAN single point, 6 runs (spin-polarised): from 14 s (16 atoms, 75 k-points, light settings) to 64 s (32 atoms, 64 k-points, light settings) on 16 vCPUs (AMD EPYC), summing to 3.4 min.", "r²SCAN relaxation (16 atoms, 5×5×5 k-mesh, spin-polarised, 5 steps): 27 s on 16 vCPUs (AMD EPYC).", "r²SCAN single point with band energies (16 atoms, 200 k-points, bands at 61 k-points, spin-polarised): 42 s on 16 vCPUs (AMD EPYC).", "Together these used 84 vCPU-minutes."]}}